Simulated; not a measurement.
{"formula": "NbRh6Sn", "space_group": "P4/mmm", "property": "relaxed structure and formation energy", "method": {"name": "r²SCAN", "program": "dft", "known_error": "On alloys and other crystals with few anions or none in our tests, it missed measured formation enthalpies by 0.05 eV per atom and volumes by 1.5% on average. Its competing phases and elements may have used any of our builds. Put on one zero, their energies agreed within 0.13 meV per atom in nine of ten, but about one magnetic run in fifty ended in another state."}, "notes": ["A learned potential took the relaxation's first steps, and DFT finished it. No distortion of lower symmetry was looked for, except any that an order of spins or orbitals brings, so the crystal may be unstable against one.", "The values with spin–orbit coupling rest on a further run, with no atom moved. All the others leave it out.", "The hull is built from a list of measured and predicted phases of these elements, in the same method. Most of those were relaxed by a learned potential and then loosely by DFT, which in a few left the potential's cell as it was.", "In our tests the cohesive energies of 22 transition metals missed by 0.4 eV per atom on average, and a compound carries its elements' errors in proportion.", "The states at the Fermi level are averaged over about 0.1 eV.", "A label such as Rh1 counts that element's sites, in the structure's order.", "The formation energy is relative to bcc Nb, fcc Rh and grey Sn.", "Our list of phases has no other structure of this formula, so none was compared.", "r²SCAN puts grey tin, the reference for Sn, about 0.1 eV per atom too far below white tin, the metal (against the real difference in Mehl et al., arXiv:2010.07168). So a metal's formation energy can be about 0.1 eV too high for each Sn atom, as our fit to measured intermetallics also finds, with a wide scatter. That changes its energy above the hull only where elemental Sn is a competing phase."], "structure": {"cell": {"a": 3.897, "c": 7.786}, "sites": [["Nb", "1a", 0, 0, 0], ["Rh", "1c", 0.5, 0.5, 0], ["Rh", "1d", 0.5, 0.5, 0.5], ["Rh", "4i", 0, 0.5, 0.2423], ["Sn", "1b", 0, 0, 0.5]], "relaxed_in": "r²SCAN", "before_relaxation": {"source": "a guess, made by putting other elements into another crystal's structure, and relaxing or resizing it with learned potentials", "space_group": "P4/mmm", "cell": {"a": 3.878, "c": 7.853}, "sites": [["Nb", "1a", 0, 0, 0], ["Rh", "1c", 0.5, 0.5, 0], ["Rh", "1d", 0.5, 0.5, 0.5], ["Rh", "4i", 0, 0.5, 0.2419], ["Sn", "1b", 0, 0, 0.5]]}}, "values": {"formation_energy_eV_per_atom": -0.454, "energy_above_hull_meV_per_atom": 0, "cohesive_energy_eV_per_atom": 5.75, "band_gap_eV": 0.0, "states_at_fermi_level_per_eV_per_atom": 0.54, "unenhanced_sommerfeld_coefficient_mJ_per_K2_per_mol_of_atoms": 1.26, "density_g_per_cm3": 11.64, "volume_Å3_per_atom": 14.78, "magnetic_order": "none", "formation_energy_with_spin_orbit_eV_per_atom": -0.451, "band_gap_with_spin_orbit_eV": 0.0, "states_at_fermi_level_with_spin_orbit_per_eV_per_atom": 0.55, "dimensions_of_bonding": 3, "is_polar": false, "nearest_neighbours_Å": {"Nb–Rh": 2.71, "Rh–Rh": 2.71, "Rh–Sn": 2.76}, "neighbours": {"Nb": "12 Rh (8 at 2.71 and 4 at 2.76 Å) [cuboctahedron]", "Rh1": "8 Rh at 2.71 Å and 4 Nb at 2.76 Å [cuboctahedron]", "Rh2": "4 Sn at 2.76 Å and 8 Rh at 2.80 Å [cuboctahedron]", "Rh3": "2 Nb at 2.71 Å, 8 Rh (2 at 2.71, 4 at 2.76 and 2 at 2.80 Å) and 2 Sn at 2.80 Å [cuboctahedron]", "Sn": "12 Rh (4 at 2.76 and 8 at 2.80 Å) [cuboctahedron]"}, "shortest_distances_of_other_pairs_Å": {"Nb–Sn": 3.89, "Nb–Nb": 3.9, "Sn–Sn": 3.9}, "lowest_mixture_of_other_formulas": [{"formula": "NbRh3", "space_group": "P6_3/mmc", "share_of_atoms": 0.5, "formation_energy_eV_per_atom": -0.582, "structure_is_from": "the Materials Project"}, {"formula": "Rh3Sn", "space_group": "I4/mmm", "share_of_atoms": 0.5, "formation_energy_eV_per_atom": -0.289, "structure_is_from": "our own calculations"}], "energy_above_that_mixture_meV_per_atom": -19}, "notes_on_the_results": {"notes": ["The relaxed crystal is itself among the listed phases, one built by analogy with a form of VRh₆Sn.", "No lower state came from starting with parallel spins."]}, "run_times": {"relaxation_and_ground_state": ["The learned potential PET-MAD, first guess at the structure, which DFT may not use (8 atoms): 15 s on 4 vCPUs (AMD EPYC).", "r²SCAN single point, 5 runs (8 atoms): from 7 s (294 k-points, light settings) to 14 s (810 k-points) on 4 vCPUs (AMD EPYC), summing to 55 s.", "r²SCAN relaxation (8 atoms, 300 k-points, 4 steps): 13 s on 4 vCPUs (AMD EPYC).", "r²SCAN single point with band energies (8 atoms, 384 k-points, bands at 175 k-points): 16 s on 4 vCPUs (AMD EPYC).", "r²SCAN single point with density of states (8 atoms, 144 k-points, 1,152-point k-mesh for the density of states): 15 s on 4 vCPUs (AMD EPYC).", "r²SCAN+SOC single point with density of states (8 atoms, 144 k-points, 1,152-point k-mesh for the density of states): 15 s on 16 vCPUs (AMD EPYC).", "Together these used 12 vCPU-minutes."]}}